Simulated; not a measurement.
{"formula": "PuPt5", "space_group": "F-43m", "property": "plasma frequency and Fermi velocity", "method": {"name": "r²SCAN", "program": "The DFT code and BoltzTraP2 26.3.1", "known_error": "In our tests on 28 metals, its plasma frequencies missed the measured ones by 13% in the median and were mostly too high, most of all in the magnets Fe and FeSn, at 1.7 and 2.6 times the measured."}, "notes": ["BoltzTraP2 interpolated the bands from 655 irreducible k-points. The sums over the Fermi surface are at 300 K, without spin–orbit coupling, averaged over magnetic domains. The plasma frequency is Drude's, unscreened. All electrons are taken to have one mean free path λ, which isn't calculated. Correlations that make electrons heavier are left out.", "In reality an actinide's 5f bands are much changed by spin–orbit coupling and by correlation, which are left out, so these figures are only a rough guide wherever those bands reach the Fermi level.", "These are the figures of the magnetic order that is given, and can change much with that order.", "The remaining notes are on the crystal's structure and ground state.", "A real form can lie above another if it is made at high pressure or temperature. DFT can also misrank two forms, as r²SCAN puts rutile above anatase, and hcp Co above bcc.", "A partly filled 5f shell has several states in r²SCAN, and a calculation can end in one that is up to 0.1 eV per atom above the lowest, with another gap and another ranking of the magnetic orders. In our tests, r²SCAN's volumes for metals with moments on plutonium ran from 6% too small to 10% too large.", "The ground state's moments on plutonium are the spins alone, without the orbital moments that spin–orbit coupling brings. The real moments on plutonium, and their order, may be quite different, and in many such metals they vanish.", "DFT can miss strong correlation in the 5f bands of plutonium, so the real states at the Fermi level may be quite different.", "r²SCAN can give a metal moments that are too large, or that the real one lacks, and can choose the wrong order."], "caution": "The crystal's structure or ground state is in some doubt; see the notes after the results.", "values": {"plasma_frequency_eV": 3.13, "rms_fermi_velocity_1e5_m_per_s": 2.83, "resistivity_times_mean_free_path_1e-16_ohm_m2": 16.4}, "structure": {"cell": {"a": 7.49}, "sites": [["Pu", "4a", 0, 0, 0], ["Pt", "4c", 0.25, 0.25, 0.25], ["Pt", "16e", 0.6245, 0.6245, 0.6245]], "relaxed_in": "r²SCAN", "starting_structure": "a calculated one from the Materials Project"}, "ground_state": {"method": "r²SCAN", "program": "dft", "energy_above_hull_meV_per_atom": 88, "magnetic_order": "antiferromagnetic"}, "notes_on_the_results": {"notes": ["On their own k-mesh, these sums have 0.82 states per eV and atom at the Fermi level.", "The remaining notes are on the crystal's structure and ground state.", "The crystal lies 88 meV per atom above another structure of this formula, in space group P6/mmm.", "In its magnetic order, a distortion strains the crystal by up to 0.3%, which is averaged out in the structure that is given."]}, "run_times": {"this_property": ["r²SCAN single point with band energies, 8 runs (12 atoms, 400 k-points, spin-polarised): from 53 s (bands at 48 k-points) to 2.6 min (bands at 320 k-points) on 16 vCPUs (AMD EPYC), summing to 16 min.", "BoltzTraP2, band interpolation and Boltzmann transport, 4 runs (12 atoms, 22 bands): from 4 s (48 irreducible k-points) to 8 s (655 irreducible k-points) on 4 vCPUs (AMD EPYC), summing to 22 s.", "Together these used 4.4 vCPU-hours."]}}